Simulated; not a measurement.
{"formula": "Sr4OCl6", "space_group": "P6_3mc", "property": "piezoelectric response", "method": {"name": "r²SCAN+rVV10, from the Berry phases and stresses of strained cells, the Born charges and the vibrations at Γ, at 0 K, with the response to a field in r²SCAN", "program": "dft", "known_error": "In our tests of r²SCAN on three crystals like wurtzite, d₃₃ was 2 to 20% from the measured one, and a soft crystal's coefficients, or those whose electrons' and atoms' parts largely cancel, can be much further off."}, "notes": ["The coefficients are the independent ones of one domain, in Voigt's notation, with x along a and y in the plane of a and b. e is for a held strain, and d for a free crystal. Both change sign in the inverted crystal.", "The remaining notes are on the crystal's structure and ground state.", "The gap of a halide in r²SCAN+rVV10 is typically 25 to 35% too narrow, by our tests."], "values": {"largest_longitudinal_e_C_per_m2": 0.21, "largest_longitudinal_d_pC_per_N": 5.3, "largest_shear_d_pC_per_N": 6.8, "size_of_hydrostatic_d_pC_per_N": 1.2, "largest_longitudinal_g_mV_m_per_N": 77.6, "largest_thickness_coupling_k2_percent": 1.0, "largest_shear_thickness_coupling_k2_percent": 1.3, "largest_clamped_film_e31f_C_per_m2": 0.16, "largest_harvesting_figure_GPa": 0.39, "e_C_per_m2": {"e15": 0.08, "e31": 0.07, "e33": -0.21}, "d_pC_per_N": {"d15": 5.0, "d31": 2.1, "d33": -5.3}, "elastic_constants_GPa": {"C11": 69.1, "C12": 34.2, "C13": 27.6, "C33": 60.5, "C44": 15.5}}, "structure": {"cell": {"a": 9.436, "c": 7.162}, "sites": [["Sr", "2b", "1/3", "2/3", 0], ["Sr", "6c", 0.1964, 0.8036, 0.4313], ["O", "2b", "1/3", "2/3", 0.3271], ["Cl", "6c", 0.1401, 0.8599, 0.0387], ["Cl", "6c", 0.4672, 0.5328, 0.7196]], "relaxed_in": "r²SCAN+rVV10", "starting_structure": "a measured one from the Crystallography Open Database"}, "ground_state": {"method": "r²SCAN+rVV10", "program": "dft", "energy_above_hull_meV_per_atom": 0, "magnetic_order": "none"}, "notes_on_the_results": {"notes": ["The longitudinal e is largest in size along c, at −0.21 C/m². Of that, +0.03 comes from the electrons with the atoms held, and −0.24 from the atoms' shifts, to which the vibration at 159 cm⁻¹ (75% Cl and 25% Sr, by kinetic energy) gives −0.43.", "A plate's most nearly longitudinal thickness vibration has a coupling k² of up to 1.0%, with the plate's normal along c. Along it, the static permittivity with the cell held is 7.6, and the stiffness against stretching is 60 GPa. A shear thickness vibration's k² is up to 1.3%, with the normal along any direction 31° from c. Its motion is along (x, y, z) = (0.85, 0.00, −0.52) if the normal lies between x and z, with an e of 0.12 C/m² in size and a stiffness at zero field of 17.9 GPa. The static permittivity along that normal is 7.6.", "In a film that its substrate holds in the plane, the transverse coefficient e₃₁,f, which is the charge on its faces for a stretch in the plane, is up to 0.16 C/m² in size, with the film's normal along c. With that normal, e₃₁,f is +0.16 C/m² for any stretch in the plane. Of the +0.16, −0.02 comes from the electrons with the atoms held, and +0.18 from the atoms' shifts, to which the vibration at 119 cm⁻¹ (85% Cl and 14% Sr, by kinetic energy) gives +0.21. The harvesting figure e₃₁,f²/ε is up to 0.39 GPa, with the normal along c, where the film's relative permittivity is 7.7.", "In size, the largest longitudinal d is 5.3 pC/N, along c. The largest voltage coefficient g of a plate with electrodes on its faces, which is d over the free crystal's permittivity, both along its normal, is 77.6 mV m/N, along c. The largest shear coefficient of any cut is 6.8 pC/N in size, with the field along any direction 31° from c, and the shear in a plane that contains the field. The hydrostatic coefficient, which is the polarisation that an equal pressure on all sides gives, is 1.2 pC/N in size. For a field along the polar axis, in whichever sense gives the larger result, the least of the three principal strain coefficients is −2.1 pC/N."]}, "run_times": {"this_property": ["r²SCAN+rVV10 finite-difference Γ-point phonons with their ground state (22 atoms, 36 k-points): 2.8 min on 16 vCPUs (AMD EPYC).", "r²SCAN DFPT permittivity and Born charges with their ground state (22 atoms, 36 k-points, further k-points of its own for the field's response): 23 s on 16 vCPUs (AMD EPYC).", "r²SCAN+rVV10 single point with Berry-phase polarisation, 3 runs (22 atoms, 36 k-points): 19 to 22 s each on 4 vCPUs (AMD EPYC), summing to 61 s.", "r²SCAN+rVV10 single point with Berry-phase polarisation, 2 runs (22 atoms, 36 k-points): 13 to 15 s each on 16 vCPUs (AMD EPYC).", "Together these used 62 vCPU-minutes."]}}